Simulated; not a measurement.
{"formula": "LaFeIrO6", "space_group": "P312", "property": "refractive index and optical absorption", "method": {"name": "r²SCAN+U by independent particles, moved to HSE06's gap, without excitons, local fields, phonons or spin–orbit coupling", "program": "dft", "known_error": "We have no test on magnets, and in our tests on 54 other crystals with direct gaps over 1.2 eV, it missed the refractive index measured below the gap by 3% on average."}, "notes": ["Spin–orbit coupling, which is left out, may change the gap and this spectrum.", "The onsets share the error of HSE06's gap. In our tests on 44 magnetic insulators of 3d metals, HSE06 missed the measured gap, mostly an edge of absorption, by 0.7 eV on average, and was usually too wide.", "The remaining notes are on the crystal's structure and ground state.", "The magnetic orders were compared without spin–orbit coupling, which is strong on Ir, and can change which is lowest.", "r²SCAN+U can choose the wrong magnetic order, or give one to a crystal that really has none."], "caution": "Some of these results are doubtful; see the notes after them.", "values": {"refractive_index_at_long_wavelengths": 2.66, "electronic_permittivity": 7.05, "refractive_index_at_589_nm": 2.72, "refractive_index_at_589_nm_by_polarisation": {"across c": 2.55, "along c": 3.33}, "birefringence_at_long_wavelengths": 0.205, "birefringence_at_589_nm": 0.783, "abbe_number": null, "onset_of_direct_absorption_at_1_per_μm_eV": 1.55, "onset_above_band_gap_eV": 0.0, "onset_of_direct_absorption_at_10_per_μm_eV": 1.77, "direct_absorption_at_589_nm_per_μm": 37, "efficiency_of_an_ideal_solar_cell_0.5_μm_thick_by_direct_absorption_percent": 31.3}, "structure": {"cell": {"a": 5.201, "c": 5.139}, "sites": [["La", "1a", 0, 0, 0], ["Fe", "1d", "1/3", "2/3", 0.5], ["Ir", "1f", "2/3", "1/3", 0.5], ["O", "6l", -0.0116, 0.3651, 0.7093]], "relaxed_in": "r²SCAN+U (U = 2.5 eV on Fe)", "starting_structure": "a guess, made by putting other elements into another crystal's structure, and relaxing or resizing it with learned potentials"}, "ground_state": {"method": "r²SCAN+U", "program": "dft", "energy_above_hull_meV_per_atom": 10, "magnetic_order": "antiferromagnetic"}, "notes_on_the_results": {"notes": ["Every transition is moved up by 0.85 eV, which makes the least direct gap 1.55 eV, as in HSE06. That is also its band gap.", "The transition across r²SCAN+U's least direct gap is weak: its Kane energy 2|p|²/m is 0.43 eV, as a mean over polarisations (0.65 across c and 0.00 along c). That is summed over the 2 transitions within about 0.03 eV of the lowest. The first transition at that point whose mean Kane energy is 1 eV or more lies 1.97 eV higher.", "Some polarisation reaches 1 per μm at 1.55 eV, and at 1.79 eV all of them do, a spread of 0.24 eV. By axis, it is first reached at 1.55 eV across c and 1.79 eV along c.", "Up to 9 eV, the mean ε₂, smoothed, has 6 peaks, of which the lowest in energy and the most prominent are 7.6 at 2.1 eV, 7.0 at 3.6 eV, 5.8 at 7.4 eV and 5.7 at 8.3 eV.", "Light of 589 nm lies above the direct gap, so the index there is the real part of a complex one, which we haven't tested and which can change fast with the wavelength. The mean index doesn't rise from 656 nm to 486, where it is 3.13 and 2.21, so it has no Abbe number.", "Sunlight (AM1.5G) offers 27.5 mA/cm² above the band gap of 1.54 eV, of which a film 500 nm thick on a mirror, with no reflection at its front, absorbs 27.3. With only the radiative loss of a perfect absorber with that gap, a film's efficiency would be 31.3%. That is as uncertain as the absorption near the edge.", "The shift exceeds the gap that it corrects, so the strength of the absorption near the edge is uncertain. Where that absorption is strong, the index is uncertain too, even at long wavelengths. In a magnet one shift for all transitions is crude, and those within an ion's own shell, which colour many such crystals, are missing. If p, d or f levels of Ir form a band edge, spin–orbit coupling mixes them, which can brighten a weak or forbidden transition, though not one that parity forbids, and can shrink the spread between polarisations. r²SCAN+U misplaces the f levels of La, so the transitions from or to them are unreliable.", "HSE06 can hold up moments and open a false gap in a compound of a 4d or 5d metal that is really a metal, as many ruthenates and molybdates are.", "The remaining notes are on the crystal's structure and ground state.", "The crystal has moments on Ir, which has no U, and in our tests on such compounds the gap in r²SCAN+U was typically a third of HSE06's."]}, "run_times": {"this_property": ["HSE06 single point with band energies (18 atoms, 32 k-points, bands at 4 k-points, spin-polarised): 76 s on 16 vCPUs (AMD EPYC).", "r²SCAN+U single point with independent-particle optics, 2 runs (18 atoms, 196 k-points, spin-polarised): 53 s (1 k-point for the optics, 68 empty bands) and 12 min (97 empty bands) on 16 vCPUs (AMD EPYC).", "Together these used 3.8 vCPU-hours."]}}